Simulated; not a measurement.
{"formula": "Rb2Cd(SeO3)2", "space_group": "R-3m", "property": "effective masses", "method": {"name": "r²SCAN without spin–orbit coupling or phonons, as the bare bands' conductivity masses, averaged over each edge's carriers at 300 K", "program": "The DFT code and BoltzTraP2 26.3.1", "known_error": "We have no test on bands as narrow as its holes', whose masses depend strongly on the functional, and whose real carriers often hop as small polarons, while in our tests the electrons' masses of 12 semiconductors were 8% off HSE06's."}, "notes": ["A carrier's mass is the harmonic mean over directions.", "The distance to the next band is the least at one k-point, among the states within 0.1 eV of the edge.", "Values are capped at 50 mₑ. A heavier mass is only rough, and the interpolation's noise can make it far too light.", "Coordinates of k are in the reciprocal axes of the conventional cell.", "The remaining notes are on the crystal's structure and ground state.", "The gap in r²SCAN is typically 20 to 30% too narrow, by our tests."], "structure": {"cell": {"a": 5.756, "c": 19.718}, "sites": [["Rb", "6c", 0, 0, 0.1968], ["Cd", "3a", 0, 0, 0], ["Se", "6c", 0, 0, 0.3732], ["O", "18h", 0.1546, 0.8454, 0.5903]], "relaxed_in": "r²SCAN", "starting_structure": "a measured one from the Crystallography Open Database"}, "values": {"electron_mass_mₑ": 0.72, "electron_masses_by_direction_mₑ": {"in the ab plane": 0.56, "along c": 1.7}, "electron_density_of_states_mass_mₑ": 0.78, "effective_density_of_conduction_states_at_300_K_per_cm3": 1.7e+19, "conduction_bottom_at": "Γ", "distance_to_the_next_conduction_band_eV": 0.65, "hole_mass_mₑ": 12, "hole_masses_by_direction_mₑ": {"in the ab plane": 8.4, "along c": "over 50"}, "hole_density_of_states_mass_mₑ": 19, "effective_density_of_valence_states_at_300_K_per_cm3": 2.1e+21, "valence_top_at": "near k = (0.33, 0.35, 0.26)", "distance_to_the_next_valence_band_eV": 0.13}, "ground_state": {"method": "r²SCAN", "program": "dft", "energy_above_hull_meV_per_atom": 0, "magnetic_order": "none"}, "notes_on_the_results": {"notes": ["Holes, whose edge lies at a point near k = (0.33, 0.35, 0.26): 8.37 mₑ in the ab plane and 91 along c, with a harmonic mean of 12.0. Their density-of-states mass, with all bands and valleys, is 19.0 mₑ. At the edge's own wavevector, the next band lies 0.20 eV lower. Among the states within 0.1 eV of the edge, that vertical distance falls to about 0.13 eV."]}, "run_times": {"this_property": ["r²SCAN single point with band energies, 3 runs (11 atoms, 4×4×4 k-mesh): from 7 s (bands at 1 k-point) to 13 s (bands at 75 k-points) on 4 vCPUs (AMD EPYC), summing to 29 s.", "r²SCAN single point with band energies, 3 runs (11 atoms, 4×4×4 k-mesh): from 7 s (bands at 211 k-points) to 16 s (bands at 320 k-points) on 16 vCPUs (AMD EPYC), summing to 32 s.", "BoltzTraP2, band interpolation and Boltzmann transport (11 atoms, 7 bands, 278 irreducible k-points): 5 s on 4 vCPUs (Intel Xeon).", "Together these used 11 vCPU-minutes."]}}